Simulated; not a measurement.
{"formula": "Cu2BeSiS4", "space_group": "I-42m", "property": "point defect", "of": {"defect": "Si on Be's site"}, "method": {"name": "HSE06 supercell at one k-point, with the atoms held where r²SCAN left them after a search in PBEsol, and corrected for its size", "program": "VASP 6.6.1, with our DFT code for the band gap and the permittivities, and pydefect 0.10.1 for the correction"}, "notes": ["Charges from +2 to −4 were calculated, in a supercell of 48 atoms whose images lie 9.5 Å apart. There, at one mean-value k-point, away from Γ, VASP relaxed 25 defect structures with PBEsol, and then, with r²SCAN, the best at each charge that the defect held. A relaxation stops, often at its first step in the second functional, once it is predicted to gain under 4 meV more in the first or 8 meV in the second, and that gain is counted. One that runs out of steps may have up to 50 meV left. The size correction (after Kumagai and Oba) uses a static permittivity of 8.3 to 8.8 by axis.", "VASP then ran HSE06 on six of the defect's structures and on the perfect cell, with the atoms held. Those are the states that were stable in r²SCAN or might become so, and the hybrid hasn't tested any other charge. The valence-band top is the perfect cell's highest level, moved by r²SCAN's step from its k-point to the true top, and the gap of 2.7 eV is HSE06's by our DFT code.", "Only the nearest neighbours are listed, so longer bonds may be left out.", "The remaining notes are on the crystal's structure and ground state.", "r²SCAN puts Cu's and Ag's filled d levels too high, so such a compound's gap is typically 0.6 to 1.1 eV too narrow, and can close."], "caution": "Some of these results are doubtful; see the notes after them.", "structure": {"cell": {"a": 5.005, "c": 10.596}, "sites": [["Cu", "4d", 0, 0.5, 0.25], ["Be", "2a", 0, 0, 0], ["Si", "2b", 0, 0, 0.5], ["S", "8i", 0.2493, 0.2493, 0.1158]], "relaxed_in": "r²SCAN", "starting_structure": "a calculated one, made by putting other elements into a structure from the Materials Project or the Crystallography Open Database and relaxing it with the learned potential PET-OMat"}, "values": {"host_band_gap_eV": 2.71, "stable_charges": [2, 1, 0, -2], "further_charges_may_be_stable": true, "transition_levels": [{"charges": "+2/+1", "above_valence_band_eV": 0.89, "below_conduction_band_eV": 1.82}, {"charges": "+1/0", "above_valence_band_eV": 1.22, "below_conduction_band_eV": 1.49}, {"charges": "0/-2", "above_valence_band_eV": 1.98, "below_conduction_band_eV": 0.73}]}, "ground_state": {"method": "r²SCAN", "program": "our DFT code", "energy_above_hull_meV_per_atom": 35, "magnetic_order": "none"}, "notes_on_the_results": {"notes": ["As the Fermi level rises through the gap, the defect's charge goes from +2 to +1, then 0, then −2. (+2/+1) lies 0.89 eV above the valence-band top and 1.82 eV below the conduction-band bottom. (+1/0) lies 1.22 eV above the valence-band top and 1.49 eV below the conduction-band bottom. (0/−2) lies 1.98 eV above the valence-band top and 0.73 eV below the conduction-band bottom. It takes more than one electron at once, but there the charge −1 lies 0.09 eV higher, so near that a negative U isn't shown.", "Counting from the valence-band top, the study from r²SCAN's energies, in the same gap, has (+2/+1) at 0.96 eV; (+1/0) at 1.29 eV; (0/−2) at 2.01 eV.", "At a charge of +2, it has 4 S at 2.17 Å, where Be had 4 S at 2.15 Å. At a charge of +1, with one unpaired electron and 37% of the atoms' spin on one Si, it has 4 S at 2.25 Å, where Be had 4 S at 2.15 Å. At a charge of 0, it has 3 S at 2.32 Å, 2 Cu at 2.59 to 2.69 Å and 1 Si at 2.70 Å, where Be had 4 S at 2.15 Å (of which 1 S is now 3.52 Å away), and lies 1.4 Å off the site. At a charge of −2, it has 1 Cu at 2.29 Å, 3 S at 2.39 to 2.77 Å and 1 Si at 2.41 Å, where Be had 4 S at 2.15 Å (of which 1 S is now 2.97 Å away), and lies 0.8 Å off the site, and one S atom has moved 1.3 Å away from the defect's site.", "At a charge of −4 at least one starting structure didn't settle, or rearranged the whole cell, and is left out.", "HSE06 often makes so wide a gap too narrow, by a few tenths of an eV or, in the widest, by over 2 eV, so levels may lie further from one edge or both than is given, and one just inside the true gap may be missed.", "The remaining notes are on the crystal's structure and ground state.", "The crystal lies 35 meV per atom above another structure of this formula, one from our own calculations in space group I-4."], "on_the_method": {"known_error": "This sort of defect wasn't checked systematically, but donors' levels deeper than 0.1 eV were 0.3 eV from measured ones on average, and anion vacancies' 0.5 eV."}}, "run_times": {"this_property": ["Our DFT code, r²SCAN single point (8 atoms, 75 k-points): 7 s on 4 vCPUs (AMD EPYC).", "Our DFT code, HSE06 single point with band energies (8 atoms, 75 k-points, bands at 4 k-points): 46 s on 16 vCPUs (AMD EPYC).", "Our DFT code, r²SCAN single point with band energies (8 atoms, 147 k-points, bands at 4 k-points): 11 s on 4 vCPUs (AMD EPYC).", "Our DFT code, r²SCAN DFPT Γ-point phonons, permittivity and Born charges with their ground state (8 atoms, 128 k-points, further k-points of its own for the field's response): 20 s on 16 vCPUs (AMD EPYC).", "pydefect, finite-size charge corrections, 32 runs: 2 to 4 s each on 4 vCPUs, summing to 77 s.", "Its runs, timed or not, include those on the perfect crystal, and the semilocal search for the defect's structures."]}}